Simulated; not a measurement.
{"formula": "Rb3CmSb2O6", "space_group": "P-3m1", "property": "band gap", "method": {"name": "HSE06, without phonons or spin–orbit coupling, but for the values that name the coupling", "program": "dft", "known_error": "We have no test on such magnets, and in our tests on four magnetic dioxides of actinides HSE06 missed the measured gap by 0.3 eV on average."}, "notes": ["Whether the gap is direct is judged in the zone of the magnetic cell, which is twice as large as the crystal's primitive cell and folds its bands.", "That is with the moments along c, and is only an estimate, since a magnet's band edges may be other states in the two methods.", "The remaining notes are on the crystal's structure and ground state.", "Nearly all the compounds of Cm from which the hull is built are copies of like elements' compounds, so a missing competing phase is likelier than usual.", "r²SCAN can choose the wrong magnetic order, or give one to a crystal that really has none."], "structure": {"cell": {"a": 6.213, "c": 7.496}, "sites": [["Rb", "1a", 0, 0, 0], ["Rb", "2d", "1/3", "2/3", 0.3458], ["Cm", "1b", 0, 0, 0.5], ["Sb", "2d", "1/3", "2/3", 0.8102], ["O", "6i", 0.1754, 0.8246, 0.6861]], "relaxed_in": "r²SCAN", "starting_structure": "a guess, made by putting other elements into another crystal's structure, with its cell estimated from like compounds, by learned potentials and a fit to DFT's volumes"}, "values": {"band_gap_eV": 3.59, "gap_type": "indirect", "least_direct_gap_eV": 3.88, "band_gap_with_spin_orbit_eV": 3.23}, "ground_state": {"method": "r²SCAN", "program": "dft", "energy_above_hull_meV_per_atom": 0, "band_gap_eV": 2.7, "band_gap_with_spin_orbit_eV": 2.34, "magnetic_order": "antiferromagnetic"}, "notes_on_the_results": {"notes": ["The gap with spin–orbit coupling is HSE06's, less the 0.36 eV that the coupling takes from the gap in r²SCAN on this structure."]}, "run_times": {"this_property": ["HSE06 single point with band energies (24 atoms, 18 k-points, bands at 7 k-points, spin-polarised): 17 min on 16 vCPUs (Intel Xeon)."]}}